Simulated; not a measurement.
{"formula": "LaSi5", "space_group": "C2/m", "property": "Seebeck coefficient against doping and temperature", "of": {"carriers": "holes"}, "method": {"name": "Boltzmann equation at a constant relaxation time, on HSE06's bands with spin–orbit coupling, as our own script fitted them to its levels and r²SCAN's", "program": "The DFT code and BoltzTraP2 26.3.1", "known_error": "In our tests on five undoped semimetals at 300 K, it had the wrong sign in two, and missed the measured coefficients by 8 to 79 μV/K, while it gave another, Fe₂VAl, a false gap of about 1 eV. In later tests with the DFT code on ScAs and WSi₂, whose bands overlap by over 1 eV, it had the right signs, and missed their small coefficients by up to 7 μV/K. Our only test on a doped crystal whose bands overlap by over 0.1 eV in r²SCAN was Cu₃SbSe₄, which is really a semiconductor, and there it missed measured coefficients by up to 370 μV/K."}, "notes": ["BoltzTraP2 interpolated the bands from 740 k-points that symmetry leaves distinct, and misses further points near the edges by about 16 meV.", "Each mass is that of one parabolic band with as many holes and the same conductivity or Seebeck coefficient. Those are of the holes alone, and count the undoped crystal's own among them.", "The values without an axis are for grains of all orientations side by side. In so low a symmetry the axes are the conductivity's principal ones, which are found anew at each doping and temperature.", "While one sign of carrier conducts, the coefficient depends on how the relaxation time changes with energy, and not on its length. The second set of values has scattering in proportion to the density of states, which in doped crystals missed measurements by more, nearly always falling short, and sometimes had the wrong sign. Among undoped semimetals it had the measured sign in CoSi, NbP, NbAs, TaAs and ScAs, but on r²SCAN's bands not in Fe₂VAl.", "Doping only moves the Fermi level in the static crystal's bands, which is crude at 10²¹ per cm³. Phonon drag and polarons are left out, and whether the crystal can be so doped or so heated isn't calculated."], "caution": "Some of these results are doubtful; see the notes after them.", "values": {"seebeck_coefficient_microvolt_per_K": null}, "structure": {"cell": {"a": 15.022, "b": 3.919, "c": 8.913, "beta": 106.36}, "sites": [["La", "4i", 0.0788, 0, 0.2565], ["Si", "4i", 0.1389, 0, 0.6967], ["Si", "4i", 0.1682, 0, -0.0262], ["Si", "4i", 0.261, 0, 0.5798], ["Si", "4i", 0.4314, 0, 0.0374], ["Si", "4i", 0.4517, 0, 0.3722]], "relaxed_in": "r²SCAN", "starting_structure": "a calculated one from the Materials Project"}, "ground_state": {"method": "r²SCAN", "program": "dft", "energy_above_hull_meV_per_atom": 187, "magnetic_order": "none"}, "notes_on_the_results": {"notes": ["The interpolation misses further points near the edges by about 16 meV, which is more than our check allows. So the figures are only a guide, and aren't counted as this crystal's values.", "The bands are r²SCAN's, corrected by a fit to HSE06's own levels at 75 k-points. Near the edges the fit misses a point that is left out of it by about 13 meV, on average.", "The bands have an overlap of 0.34 eV, against an overlap of 0.28 eV in r²SCAN with spin–orbit coupling. A narrow gap or an overlap can change much with the method, and these results with it. HSE06 places f bands only roughly, so these results would be unreliable if the narrow f bands of La lay near a band edge, which this calculation doesn't tell.", "Within 0.3 eV of their top, the valence bands have maxima at a point near k = (0.84, 0.36, −0.48) (2 valleys), at a point near k = (0.66, 0.05, −0.33) (4 valleys, 0.09 eV lower), at a point near k = (0.43, 0.07, −0.02) (4 valleys, 0.09 eV lower) and at a point near k = (0.3, 0.2, −0.44) (4 valleys, 0.21 eV lower). Here k is in the reciprocal axes of the conventional cell. Valleys with a barrier of under 15 meV between them count as one.", "If the real crystal has a gap, even HSE06 may leave it too narrow or closed, since the structure was relaxed without one, which can move the bonds that set it.", "The undoped crystal's own electrons and holes change the coefficient by 10 μV/K or more up to 10²⁰ per cm³ at 300 K, up to 10²⁰ at 600 K and up to 10²¹ at 900 K, and the second set's often at heavier doping and lower temperature too. Those values hang on the overlap, and on giving electrons and holes the same relaxation time.", "The undoped values hang on the overlap, and the coefficient above all on the assumption that electrons and holes have the same relaxation time.", "The highest power factor is sought among the dopings of 10¹⁷ to 10²¹ per cm³ that give the coefficient the carriers' own sign, and leave the Fermi level within 0.5 eV of the overlap. At 300, 600 and 900 K its coefficient is under 100 μV/K in size, so the carriers' own conduction of heat would leave a poor thermoelectric."]}, "run_times": {"this_property": ["r²SCAN+SOC single point with band energies, 10 runs (12 atoms, 240 k-points): from 14 s (bands at 9 k-points) to 50 s (bands at 145 k-points) on 16 vCPUs (AMD EPYC), summing to 5.3 min.", "Gaussian-process model of a hybrid's correction to the bands, 4 runs: 2 s each on 4 vCPUs (AMD EPYC), summing to 8 s.", "HSE06+SOC single point with band energies, 3 runs (12 atoms, 25 k-points, light settings): from 91 s (bands at 26 k-points) to 1.8 min (bands at 20 k-points) on 16 vCPUs (AMD EPYC), summing to 5.1 min.", "BoltzTraP2, band interpolation and Boltzmann transport (12 atoms, 10 bands, 740 irreducible k-points): 25 s on 4 vCPUs (AMD EPYC).", "BoltzTraP2, band interpolation and search for valleys (12 atoms, 10 bands, 740 irreducible k-points): 23 s on 4 vCPUs (AMD EPYC).", "Together these used 2.8 vCPU-hours."]}}